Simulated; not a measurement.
{"material": "amorphous Ge₂₆Te₄₀Se₃₄", "family": "selector and phase-change alloys", "design": {"base": "Te", "second": "Ge", "second_percent": 26, "third": "Se", "third_percent": 34, "fourth": null, "fourth_percent": 0}, "nominal_atomic_percent": {"Ge": 26.0, "Se": 34.0, "Te": 40.0}, "method": "A learned potential (a NEP) cooled 6 melts of about 100 atoms (starting temperature 1200 K) at 0.7 K/ps, under 0.3 GPa, and another, PET-MAD, annealed them. r²SCAN+rVV10 then relaxed each glass's atoms and volume at 0 K. The melts were cooled under a load, which was chosen to bring six trial glasses near their measured densities. So fast a quench leaves more disorder than a real glass has, and the composition may really crystallise or unmix. VASP then calculated the cells in r²SCAN+rVV10 at one k-point, without spin. A cell counts as relaxed if no force is over 0.15 eV/Å. A learned potential proposes how the ions follow a strain or a field, and directions in which it slides are pinned. That can leave one cell's modulus a fifth too high. The moduli are Voigt's averages, an upper bound. Neighbours are counted within 0.4 Å of the sum of their covalent radii but not across four-membered rings, and their means are over the atoms. The mean bond length averages each kind of bond's median. The formation energy is from the elements' crystals and molecules, whose runs had their own cutoff and k-meshes, with no correction. The electrons' responses are plain r²SCAN's. The spectrum is of independent electrons on a finer mesh, with the empty bands raised by HSE06's shift. Tauc's line is fitted where α is 100,000 to 400,000 per cm. The index is at 1550 nm, from that spectrum alone. The index leaves out the defects' absorption, below the Tauc gap or under 0.25 eV in r²SCAN. A nearly gapless cell's index can be a fifth from the others'.", "check_against_measurements": {"summary": "Against measurements on chalcogenide films and glasses, this method's mean error, and its root-mean-square error in a change, were: density 3% low and 4% (32 cases, and 1 with no value); Young's modulus 14% low and 20% (32 cases); index 7% high and 11% (18 cases); dielectric constant κ 4% high and 24% (8 cases, and 2 with no value); Tauc gap 22% low and 29% (27 cases). Over amorphous materials of all sorts, they were 1% high and 2% for 50 bond lengths, and 1% high and 13% for 53 coordination numbers. Between like materials the Tauc gap did no better than predicting no change. There were too few cases to judge dielectric constant κ. No formation energy or thermal conductivity was compared.", "properties": {"density": {"bar": "met", "least_change_taken_as_resolved": "10%"}, "Young's modulus": {"bar": "missed, with an error in a change of 20%, against a bar of 13% and 44% for predicting no change", "least_change_taken_as_resolved": "22%"}, "refractive index": {"bar": "missed, with an error in a change of 11%, against a bar of 3.5% and 22% for predicting no change", "least_change_taken_as_resolved": "13%"}, "mean bond length": {"bar": "missed, with an error in a change of 2.7% among films, against a bar of 2% and 22% for predicting no change", "least_change_taken_as_resolved": "4%"}, "mean coordination number": {"bar": "missed, with an error in a change of 13% (15% among films), against a bar of 10% and 69% for predicting no change", "least_change_taken_as_resolved": "17%"}}, "failed": {"Tauc gap, between like materials": "an error in a change of 29%, against a bar of 9% and 24% for predicting no change"}}, "remarks": ["Tauc's line is fitted to the cells' mean r²SCAN spectrum of independent electrons, raised by that much, where α is 100,000 to 400,000 cm⁻¹."], "density_g_per_cm3": {"mean": 4.841, "standard_error": 0.041, "cells": 6}, "youngs_modulus_gpa": {"mean": 17.167, "standard_error": 0.503, "cells": 6}, "refractive_index": {"mean": 3.153, "standard_error": 0.036, "cells": 4}, "static_dielectric_constant": {"mean": 13.876, "standard_error": 0.273, "cells": 2}, "tauc_gap_ev": {"mean": 1.034, "standard_error": 0.023, "cells": 4}, "mean_coordination": {"mean": 2.553, "standard_error": 0.014, "cells": 6}, "mean_bond_length_angstrom": {"mean": 2.526, "standard_error": 0.001, "cells": 6}, "formation_energy_ev_per_atom": {"mean": -0.069, "standard_error": 0.003, "cells": 6}, "reuss_lower_bound_on_youngs_modulus_gpa": 16.037, "neighbours": {"Ge": {"Ge": {"number": 0.09, "median_distance_angstrom": 2.481}, "Se": {"number": 2.41, "median_distance_angstrom": 2.386}, "Te": {"number": 1.429, "median_distance_angstrom": 2.613}}, "Se": {"Ge": {"number": 1.843, "median_distance_angstrom": 2.386}, "Te": {"number": 0.162, "median_distance_angstrom": 2.573}}, "Te": {"Ge": {"number": 0.929, "median_distance_angstrom": 2.613}, "Se": {"number": 0.138, "median_distance_angstrom": 2.573}, "Te": {"number": 1.05, "median_distance_angstrom": 2.785}}}, "spectrum": {"note": "Near and below the gap it includes the defect states that so fast a quench leaves.", "photon_energy_ev": [0.5, 1.0, 1.5, 2.0, 2.5, 3.0, 3.5, 4.0], "epsilon_2": [0.514, 0.481, 2.551, 6.187, 8.818, 9.554, 8.604, 7.588]}, "notes_on_the_results": {"remarks": ["Cell 2 gave no response to a field. Its gap in r²SCAN is under 0.25 eV, which is too narrow for a finite field.", "Cell 3 gave no response to a field. The electrons didn't reach self-consistency.", "HSE06's highest filled and lowest empty levels at Γ, which may be a defect's, lie 1.30, 0.07, 1.19, 1.16 eV apart in the cells. It puts the six levels on each side of the gap 0.43 eV further apart, on average, than r²SCAN does.", "The cells' own indices are 3.112, 3.258, 3.122, 3.118, and those cells' mean density is 4.804 g/cm³."]}, "run_times": ["melt and quench on a learned NEP in LAMMPS, and an anneal on PET-MAD-S 1.6, 6 runs (100 atoms): 653 to 750 s each on 4 vCPUs (Intel Xeon).", "r²SCAN+rVV10 relaxation in VASP, 6 runs (100 atoms): 581 to 1,576 s each on 16 vCPUs (AMD EPYC, Intel Xeon).", "r²SCAN response to a field in VASP, 2 runs (100 atoms): 2,668 to 3,397 s each on 16 vCPUs (AMD EPYC).", "r²SCAN+rVV10 force constants in VASP, 2 runs (100 atoms): 754 to 819 s each on 16 vCPUs (AMD EPYC).", "r²SCAN+rVV10 elastic constants in VASP, 6 runs (100 atoms): 766 to 2,098 s each on 16 vCPUs (AMD EPYC, Intel Xeon).", "HSE06 levels in VASP, 4 runs (100 atoms): 221 to 1,354 s each on 16 vCPUs (AMD EPYC).", "r²SCAN optical spectrum in VASP, 4 runs (100 atoms): 462 to 863 s each on 16 vCPUs (AMD EPYC, Intel Xeon).", "r²SCAN response to a field in VASP, with no result, 2 runs: 526 to 8,343 s each on 16 vCPUs (AMD EPYC)."]}